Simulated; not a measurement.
{"formula": "Li2CoCrS4", "space_group": "C2/m", "property": "band gap", "method": {"name": "HSE06, without phonons or spin–orbit coupling", "program": "dft", "known_error": "In our tests on 44 magnetic insulators of 3d metals, HSE06 missed the measured gap, mostly an edge of absorption, by 0.7 eV on average, and was usually too wide."}, "notes": ["Whether the gap is direct is judged in the zone of the magnetic cell, which is twice as large as the crystal's primitive cell and folds its bands.", "If this gap lies between the filled and the empty d levels of Co, HSE06 may overstate it, since in pyrite it sets such levels over 1 eV farther apart than GW does (Zhang and Jiang, 2021, Front. Chem. 9, 747972).", "HSE06 can open a false gap in a magnetic chalcogenide, pnictide or intermetallic compound of V, Cr, Fe, Co or Ni that is really a metal, or make a real gap far too wide: in one of our tests three times the measured one.", "The remaining notes are on the crystal's structure and ground state.", "r²SCAN can choose the wrong magnetic order, or give one to a crystal that really has none."], "values": {"band_gap_eV": 1.86, "gap_type": "indirect", "least_direct_gap_eV": 2.01}, "structure": {"cell": {"a": 13.182, "b": 3.418, "c": 5.947, "beta": 116.36}, "sites": [["Li", "4i", 0.2479, 0, 0.2397], ["Co", "2a", 0, 0, 0], ["Cr", "2d", 0, 0.5, 0.5], ["S", "4i", 0.11, 0, 0.7851], ["S", "4i", 0.395, 0, 0.7394]], "relaxed_in": "r²SCAN", "starting_structure": "a calculated one, made by putting other elements into a structure from the Materials Project or the Crystallography Open Database and relaxing it with the learned potential PET-OMat"}, "ground_state": {"method": "r²SCAN", "program": "dft", "energy_above_hull_meV_per_atom": 23, "band_gap_eV": 1.1, "magnetic_order": "antiferromagnetic"}, "run_times": {"this_property": ["HSE06 single point with band energies (16 atoms, 36 k-points, bands at 11 k-points, spin-polarised): 60 s on 16 vCPUs (Intel Xeon)."]}}